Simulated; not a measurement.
{"formula": "Tl3Ce2VSe6", "space_group": "C2/m", "property": "relaxed structure and formation energy", "method": {"name": "r²SCAN+rVV10", "program": "our DFT code", "known_error": "On compounds with a large volume per atom in our tests, it missed measured formation enthalpies by 0.06 eV per atom and volumes by 1.7% on average. Its competing phases and elements may have used any of our builds. Put on one zero, their energies agreed within 0.13 meV per atom in nine of ten, but about one magnetic run in fifty ended in another state."}, "notes": ["A learned potential took the relaxation's first steps, and DFT finished it. No distortion of lower symmetry was looked for, except any that an order of spins or orbitals brings, so the crystal may be unstable against one.", "The values with spin–orbit coupling rest on a further run, with no atom moved and the spins started along c. All the others leave it out. In our tests on six compounds, our DFT code and VASP differed by 0.01 eV per atom on average in the coupling's effect on the formation energy.", "The hull is built from a list of measured and predicted phases of these elements, in the same method. Most of those were relaxed by a learned potential and then loosely by DFT, which in a few left the potential's cell as it was.", "In our tests the cohesive energies of 22 transition metals missed by 0.4 eV per atom on average, and a compound carries its elements' errors in proportion.", "Without spin–orbit coupling, which lowers free atoms of Tl, Pb, Bi and Po, the cohesive energy is too high.", "The states at the Fermi level are averaged over about 0.1 eV.", "A label such as Tl1 counts that element's sites, in the structure's order.", "Our list of phases has no other structure of this formula, so none was compared.", "r²SCAN leaves the 4f electron of trivalent Ce at the Fermi level, which can make an insulator a metal. A partly filled 4f shell has several states in r²SCAN, and a calculation can end in one that is up to 0.1 eV per atom above the lowest.", "Without a U, r²SCAN+rVV10 can turn an insulating sulfide or selenide with moments into a metal, as r²SCAN did GaV₄S₈ in our tests, though most such metals had no gap in HSE06 either.", "r²SCAN+rVV10 can give a metal moments that are too large, or that the real one lacks, and can choose the wrong order.", "The moment on Ce is the spin alone, without the orbital moment, which opposes the spin and is usually larger."], "caution": "Some of these results are doubtful; see the notes after them.", "structure": {"cell": {"a": 7.159, "b": 12.324, "c": 8.027, "beta": 107.52}, "sites": [["Tl", "2a", 0, 0, 0], ["Tl", "4g", 0, 0.3259, 0], ["Ce", "4h", 0, 0.1656, 0.5], ["V", "2d", 0, 0.5, 0.5], ["Se", "4i", 0.2597, 0, 0.7122], ["Se", "8j", 0.2206, 0.3469, 0.7006]], "relaxed_in": "r²SCAN+rVV10", "before_relaxation": {"source": "a calculated one from the Alexandria database", "space_group": "C2/m", "cell": {"a": 7.156, "b": 12.379, "c": 8.138, "beta": 107.09}, "sites": [["Tl", "2a", 0, 0, 0], ["Tl", "4g", 0, 0.327, 0], ["Ce", "4h", 0, 0.1659, 0.5], ["V", "2d", 0, 0.5, 0.5], ["Se", "4i", 0.2592, 0, 0.7063], ["Se", "8j", 0.221, 0.3454, 0.6988]]}}, "values": {"formation_energy_eV_per_atom": -1.27, "energy_above_hull_meV_per_atom": 48, "cohesive_energy_eV_per_atom": 4.34, "band_gap_eV": 0.0, "states_at_fermi_level_per_eV_per_atom": 1.05, "unenhanced_sommerfeld_coefficient_mJ_per_K2_per_mol_of_atoms": 2.47, "density_g_per_cm3": 6.97, "volume_Å3_per_atom": 28.14, "magnetic_order": "ferrimagnetic", "kind_of_order_is_decided_in_this_method": false, "net_moment_μB_per_formula_unit": 2.47, "formation_energy_with_spin_orbit_eV_per_atom": -1.234, "band_gap_with_spin_orbit_eV": 0.0, "states_at_fermi_level_with_spin_orbit_per_eV_per_atom": 1.05, "dimensions_of_bonding": 3, "is_polar": false, "nearest_neighbours_Å": {"V–Se": 2.67, "Ce–Se": 2.92, "Tl–Se": 3.23}, "neighbours": {"Tl1": "6 Se (4 at 3.23 and 2 at 3.37 Å) [TlSe₆ octahedron, angles 71 to 109°]", "Tl2": "6 Se (2 at 3.24, 2 at 3.26 and 2 at 3.38 Å) [TlSe₆ octahedron, angles 72 to 105°]", "Ce": "6 Se (2 at 2.92, 2 at 2.93 and 2 at 2.94 Å) [CeSe₆ octahedron, angles 80 to 95°]", "V": "6 Se (4 at 2.67 and 2 at 2.76 Å) [VSe₆ octahedron]", "Se1": "1 V at 2.76 Å, 2 Ce at 2.94 Å and 3 Tl (2 at 3.24 and 1 at 3.37 Å)", "Se2": "1 V at 2.67 Å, 2 Ce at 2.92 and 2.93 Å and 3 Tl (1 at 3.23, 1 at 3.26 and 1 at 3.38 Å)"}, "lowest_mixture_of_other_formulas": [{"formula": "TlCeSe2", "space_group": "R-3m", "share_of_atoms": 0.556, "formation_energy_eV_per_atom": -1.577, "structure_is_by_analogy": true}, {"formula": "Tl4CeSe4", "space_group": "C2/m", "share_of_atoms": 0.25, "formation_energy_eV_per_atom": -0.947, "structure_is_from": "Alexandria"}, {"formula": "V3Se4", "space_group": "C2/m", "share_of_atoms": 0.194, "formation_energy_eV_per_atom": -1.055, "structure_is_from": "the Materials Project"}], "energy_above_that_mixture_meV_per_atom": 48}, "notes_on_the_results": {"notes": ["Through its 6 Se, each Tl shares edges with 6 Tl, 4 Ce and 2 V, and corners with 4 Ce and 2 V. Through its 6 Se, Ce shares edges with 6 Tl, 3 Ce and 3 V, and corners with 6 Tl. Through its 6 Se, V shares edges with 6 Tl and 6 Ce, and corners with 6 Tl.", "The formation energy is relative to hcp Tl, fcc Ce, bcc V and trigonal Se.", "The magnetic order is undecided, since most of the net moment is that of V spins, alone or in chains or layers, on which the other spins' couplings largely cancel, and no order was obtained that differs only in that these alternate.", "Any gap is under 0.05 eV. Its Fermi level lies about 0.1 eV below a gap of about 0.7 eV, with 1 hole between them for every 12 atoms."]}, "run_times": {"relaxation_and_ground_state": ["The learned potential PET-OMat, first guess at the structure, which DFT may not use (12 atoms): 7 s on 4 vCPUs (AMD EPYC).", "Our DFT code, r²SCAN+rVV10 single point (12 atoms, 30 k-points, spin-polarised): 6.2 min on 4 vCPUs (Intel Xeon).", "Our DFT code, r²SCAN+rVV10 single point, 9 runs (spin-polarised, light settings): from 2.2 min to 11 min (both of those: 12 atoms, 180 k-points) on 16 vCPUs (Intel Xeon), summing to 40 min.", "Our DFT code, r²SCAN+rVV10 relaxation, 8 runs (spin-polarised): from 5.0 min (12 atoms, 63 k-points, 8 steps) to 25 min (24 atoms, 144 k-points, 2 steps) on 16 vCPUs, summing to 84 min.", "Our DFT code, r²SCAN+rVV10 relaxation, 4 runs (spin-polarised): from 41 s (12 atoms, 294 k-points, 2 steps) to 6.1 min (24 atoms, 72 k-points, 7 steps) on 16 vCPUs (Intel Xeon), summing to 12 min.", "Our DFT code, r²SCAN+rVV10 single point, 5 runs (light settings): from 13 s (12 atoms, 180 k-points) to 2.2 min (24 atoms, 90 k-points, spin-polarised) on 16 vCPUs (Intel Xeon), summing to 5.1 min.", "Our DFT code, r²SCAN+rVV10 single point with band energies, 2 runs (12 atoms, 288 k-points, spin-polarised): 7.9 min (bands at 52 k-points) and 9.4 min (bands at 215 k-points) on 16 vCPUs (Intel Xeon).", "Our DFT code, r²SCAN+rVV10 single point with density of states (12 atoms, 63 k-points, 504-point k-mesh for the density of states, spin-polarised): 3.4 min on 16 vCPUs (Intel Xeon).", "Our DFT code, r²SCAN+rVV10+SOC single point with density of states (12 atoms, 63 k-points, 504-point k-mesh for the density of states): 4.5 min on 16 vCPUs (Intel Xeon).", "Together these used 44 vCPU-hours."]}}